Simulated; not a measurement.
{"formula": "PbBi2Nb2O9", "space_group": "Cmc2_1", "property": "large polarons", "method": {"name": "r²SCAN, by Fröhlich's model and Feynman's solution of it, from the band masses, the Born charges and the vibrations at Γ", "program": "dft", "known_error": "In our tests on six simple semiconductors and halides, the electrons' coupling lay within 20% of the value that follows from measurements in five (listed by Devreese, arXiv:cond-mat/0004497) and was half of it in CuCl (whose measured phonon we took from memory), and holes, edges of d or f bands and compounds of Pb, Bi or Po weren't tested."}, "notes": ["Spin–orbit coupling is left out. Where an edge is made of the levels of Pb or Bi, other than s levels, it can change that carrier's mass severalfold, and the other values change with the mass.", "Masses are in electron masses, at the polar phonons' energy from each band edge, and α is the Fröhlich coupling. The model leaves out short-range forces, which can trap a carrier whatever its α.", "Here k is in the reciprocal vectors of the cell that is given."], "caution": "Some of these results are doubtful; see the notes after them.", "values": {"electron_frohlich_coupling": null, "electron_polaron_binding_meV": null, "electron_polaron_mass_m_e": null, "hole_frohlich_coupling": 3.82, "hole_polaron_binding_meV": 236, "hole_polaron_mass_m_e": null, "mean_longitudinal_polar_phonon_meV": 59}, "structure": {"cell": {"a": 24.987, "b": 5.599, "c": 5.64}, "sites": [["Pb", "4a", 0, 0.2457, 0], ["Bi", "8b", 0.2001, 0.2788, 0.062], ["Nb", "8b", 0.0848, 0.2496, 0.4782], ["O", "4a", 0, 0.2095, 0.4309], ["O", "8b", 0.071, 0.4879, 0.7079], ["O", "8b", 0.0858, 0.0204, 0.1792], ["O", "8b", 0.158, 0.3081, 0.4372], ["O", "8b", 0.2498, 0.0199, 0.2608]], "relaxed_in": "r²SCAN", "starting_structure": "a calculated one from the Materials Project"}, "ground_state": {"method": "r²SCAN", "program": "dft", "energy_above_hull_meV_per_atom": 0, "magnetic_order": "none"}, "notes_on_the_results": {"notes": ["ε∞ is 5.83 and ε₀ is 84.6, and 1/ε∞ − 1/ε₀, as a mean over directions, is 0.159. The longitudinal polar modes that screen most lie between 20 and 96 meV. One mean stands for them only roughly.", "Electrons, at the zone-boundary point k = (1, 0, 0): their bands are flat in some direction, so they have no mass, and the model doesn't apply.", "Holes, at the zone-boundary point k = (0.5, 0.5, 0.5): the conductivity mass is 1.7, and α uses ⟨√m⟩² = 2.2, over 2 bands. Summed over the polar modes, α is 3.82, and with a mean phonon of 59 meV the length √(ħ/2mω) is 5.5 Å. The polaron is bound by 236 meV, and its mass is 8.6. With the band's anisotropy, the coupling is taken to add to the polaron's mass as α = 5.54 would in a round band. The bands' mixing, which is left out, would make the polaron heavier. By direction and band, the masses run from about 0.83 to 28 or more, so one mass stands for them only roughly. The polaron's mass counts as no value, since at so strong a coupling it rises steeply with any error in α, and the carrier may trap itself.", "The remaining notes are on the crystal's structure and ground state.", "Without spin–orbit coupling, a wide gap in r²SCAN of an oxide of Bi is typically within about 10% of the measured edge of absorption."]}, "run_times": {"this_property": ["r²SCAN DFPT Γ-point phonons, permittivity and Born charges with their ground state (28 atoms, 36 k-points, further k-points of its own for the field's response): 9 s on one H100 GPU.", "r²SCAN DFPT Γ-point phonons with their ground state (28 atoms, 100 k-points): 3.3 min on 16 vCPUs (AMD EPYC).", "r²SCAN single point with band energies, 2 runs (28 atoms, 36 k-points): 46 s (bands at 56 k-points) and 63 s (bands at 91 k-points) on 16 vCPUs (Intel Xeon).", "Together these used 82 vCPU-minutes and 9 s of an H100."]}}